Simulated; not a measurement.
{"material": "amorphous SiO₂/largely crystalline HfO₂ with an oxide layer of 50% Tb and 50% Tm", "family": "dipole layers between amorphous silica and largely crystalline hafnia", "design": {"dopant": "Tb", "codopant": "Tm", "share": 50}, "added_cations_1e14_per_cm2": {"Tb": 3.63, "Tm": 3.63}, "method": "Learned potentials made this structure. NEP89 quenched the two films, and PET-MAD relaxed them, and then, with every mass set to 25 u, melted the middle of the stack at 5000 K, held it at 3200 K for 4.5 ps, cooled it to 1400 K in 9 ps and then to 100 K, and relaxed it. r²SCAN in our DFT code at 500 eV (PAW, Γ point, dipole correction) then relaxed it for up to 12 steps, towards 0.12 eV/Å. Atoms tagged 0 stayed where the potentials put them, and those tagged 2 moved as one body. The undoped stacks' and crystalline oxides' values were calculated beforehand in our DFT code, with the same PAW files. A threshold shift is the vacuum step of a blank, which is the same stack with a layer of HfO₂, less this stack's. The learned potential is poor for open 4f shells, so it melted Y in place of Tb, and only the DFT relaxation tells the two apart. There Tb is trivalent, with its 4f electrons held in the core, so their levels are left out of the gap. The learned potential is poor for open 4f shells, so it melted Lu in place of Tm, and only the DFT relaxation tells the two apart. There Tm is trivalent, with its 4f electrons held in the core, so their levels are left out of the gap.", "check_against_measurements": "This method missed its check: for six elements, differences between mean shifts were 0.32 V off, where 0.25 was allowed and predicting no change gives 0.44. That supports a large change's direction, and not its size. The other quantities are unchecked. No measured shift was compared for Tb. No measured shift was compared for Tm.", "limits": "There is no silicon channel, gate metal or fixed charge, and the layer was put at the interface by hand. The potentials have no explicit long-range electrostatics. PET-MAD's energies favour large dipoles more than r²SCAN's do, so it probably exaggerates differences between layers. The slab's free faces can set its gap. The melt's height is fixed by an assumed volume for each oxide, which the added thickness mostly repeats.", "note": "This is one small glass. Its step scatters from glass to glass by 0.6 to 1.2 V, depending on the layer, so only the mean of many is a prediction. A state's shares are as our DFT code divides it among the atoms, and another division would give other shares.", "caution": "Some of these results are doubtful; see the notes after them.", "zero_of_the_shifts": "The blank only adds HfO₂ to HfO₂, which should shift nothing, yet its vacuum step lies 0.26 ± 0.05 V from that of the stack with no layer, for an unknown cause. So the zero of these shifts is unsure by about that much, and those from the blank were mostly more negative than the measured ones.", "threshold_shift_of_all_cells_V": {"mean": -0.295, "standard_error": 0.077, "cells": 128, "mean_from_the_stack_with_no_layer": -0.03}, "r2SCAN": {"vacuum_step_hafnia_less_silica_eV": -1.721, "slab_gap_eV": 2.193, "highest_filled_state_shares": {"O": 0.93, "Si": 0.07, "Hf": 0.0, "Tm": 0.0, "Tb": 0.0}, "lowest_empty_state_shares": {"O": 0.54, "Si": 0.29, "Hf": 0.02, "Tm": 0.02, "Tb": 0.13}, "threshold_shift_V": 0.431, "largest_force_left_eV_per_angstrom": 0.065, "dopants": {"Tb": {"effective_coordination_number": 4.7, "oxygen_bond_angstrom": 2.253, "share_of_its_oxygens_on_Si": 0.44, "share_of_its_oxygens_on_Hf": 0.44}, "Tm": {"effective_coordination_number": 4.84, "oxygen_bond_angstrom": 2.172, "share_of_its_oxygens_on_Si": 0.47, "share_of_its_oxygens_on_Hf": 0.41}}, "Si_O_Si_bridges": 41, "oxygens_on_one_Si": 13, "O_O_bonds": 0}, "structure_from_the_learned_potentials": {"cell_angstrom": [10.5, 10.5, 29.0], "elements": "O Si O Si O O O Si Si Si Si O O O O O O O Si O O O O O O O O Si Si O O O Si Si Si Si O O O O O Si O Si Si O O Si O O O Si Si Si O O Si O O O O O O O O O O Si Si O O Si O O O Hf Hf O O O O Hf Hf O O Hf O O O Hf Hf O Hf O O O O O O Hf Hf Hf O Hf Hf O O O O O O O O O Hf Hf Hf O O O O Hf Hf O O O Hf O O Hf O Hf Hf O Hf O O O O Hf O O O O Tm Tm O Tb O O O Tm Tb O Tm O O Tb O Tb O O O O", "tags": "00011100100010000111001100100010110000110000111000011111110011111011111012211122112222122111112111222211121111111112222122222211112121212212222211111111111111111111", "positions_angstrom": [[5.39, 8.342, 5.711], [2.246, 3.444, 5.795], [2.34, 6.485, 7.779], [2.97, 1.532, 12.195], [8.928, 5.475, 10.373], [5.999, 0.62, 11.842], [1.194, 2.421, 5.077], [0.856, 8.887, 6.293], [7.629, 5.797, 9.449], [4.861, 2.137, 6.41], [2.404, 6.354, 6.15], [0.125, 1.775, 7.402], [10.37, 10.069, 10.151], [1.341, 10.381, 5.856], [5.27, 7.155, 8.027], [6.27, 3.005, 6.421], [5.158, 4.375, 8.27], [3.752, 4.932, 10.523], [3.402, 1.173, 9.171], [6.529, 8.849, 12.924], [3.773, 2.955, 5.502], [7.704, 4.504, 8.305], [9.536, 0.379, 12.474], [1.124, 5.281, 11.096], [3.962, 6.274, 5.781], [1.108, 8.76, 7.891], [2.457, 7.393, 10.134], [6.443, 4.4, 7.274], [5.823, 9.786, 6.325], [7.312, 9.922, 5.736], [7.76, 9.839, 10.444], [1.628, 7.661, 5.555], [3.176, 5.854, 15.893], [6.298, 2.214, 11.437], [0.986, 2.712, 8.382], [5.941, 8.342, 8.882], [6.418, 5.698, 6.282], [5.719, 9.681, 7.953], [3.329, 10.135, 8.955], [1.561, 0.78, 11.944], [4.353, 1.982, 7.961], [0.433, 1.247, 5.899], [5.031, 0.62, 5.851], [8.786, 10.09, 6.289], [0.368, 10.213, 11.817], [5.557, 8.712, 10.415], [3.705, 0.85, 13.526], [1.553, 7.498, 8.792], [9.752, 8.802, 6.026], [9.444, 0.815, 5.437], [1.853, 4.984, 5.46], [2.64, 6.054, 11.045], [10.466, 5.268, 9.894], [6.438, 9.566, 11.504], [10.076, 2.99, 12.286], [3.811, 1.554, 10.81], [8.966, 1.908, 12.535], [7.744, 4.228, 16.222], [0.121, 3.906, 9.03], [8.699, 10.322, 7.904], [7.47, 7.435, 9.026], [6.291, 5.53, 10.356], [5.792, 3.069, 12.71], [0.177, 6.676, 9.108], [1.886, 1.867, 9.375], [2.088, 3.343, 7.394], [3.032, 6.392, 12.54], [8.96, 10.022, 9.457], [5.163, 4.459, 9.853], [5.75, 2.986, 10.161], [7.905, 2.137, 11.316], [5.295, 6.881, 6.425], [8.622, 7.524, 20.061], [7.745, 0.536, 23.919], [7.417, 9.286, 22.105], [4.844, 5.622, 19.822], [5.085, 2.281, 19.813], [8.524, 9.11, 18.124], [10.186, 0.541, 23.868], [4.888, 9.293, 21.909], [2.221, 5.335, 14.653], [2.061, 4.257, 18.637], [1.054, 4.036, 22.394], [2.494, 4.035, 23.92], [4.935, 7.541, 23.867], [8.89, 5.786, 23.494], [0.797, 4.145, 20.286], [7.745, 4.036, 23.923], [2.167, 2.286, 22.106], [10.049, 2.238, 19.652], [7.249, 7.559, 18.43], [3.067, 6.212, 19.192], [9.207, 2.94, 15.522], [6.126, 0.508, 20.26], [2.495, 0.535, 23.92], [0.811, 0.511, 20.233], [2.679, 3.048, 12.847], [1.227, 2.362, 18.372], [7.417, 2.288, 22.107], [3.639, 5.786, 23.495], [3.64, 9.285, 23.494], [6.304, 4.038, 22.395], [8.851, 3.933, 19.627], [9.842, 5.828, 19.778], [9.782, 9.313, 19.732], [2.167, 9.286, 22.106], [8.611, 5.962, 18.084], [5.783, 7.538, 20.173], [9.686, 4.681, 14.665], [0.705, 7.525, 20.178], [2.659, 0.501, 16.617], [6.062, 5.692, 18.259], [6.172, 4.044, 20.296], [10.329, 7.47, 15.051], [7.41, 4.082, 18.156], [1.053, 0.536, 22.395], [8.891, 2.287, 23.496], [10.186, 4.042, 23.864], [10.14, 2.294, 21.91], [7.277, 7.465, 16.278], [7.745, 7.536, 23.92], [1.054, 7.537, 22.392], [8.89, 9.286, 23.495], [2.494, 7.535, 23.918], [10.138, 9.296, 21.908], [10.138, 5.795, 21.909], [4.834, 9.456, 19.771], [4.531, 3.012, 15.073], [0.665, 9.296, 18.183], [1.788, 7.56, 18.343], [2.167, 5.785, 22.106], [2.057, 0.34, 18.439], [6.304, 7.536, 22.394], [0.675, 5.764, 18.17], [6.304, 0.536, 22.394], [3.712, 3.782, 19.657], [7.417, 5.786, 22.108], [10.186, 7.542, 23.865], [3.739, 0.832, 19.443], [3.64, 2.286, 23.496], [4.889, 2.292, 21.912], [4.935, 4.04, 23.867], [4.935, 0.538, 23.866], [4.888, 5.795, 21.91], [2.68, 1.981, 15.215], [0.81, 4.14, 13.41], [2.528, 7.281, 16.408], [5.985, 8.514, 15.081], [3.083, 8.976, 18.971], [0.791, 8.827, 12.438], [3.077, 4.625, 16.941], [5.767, 1.517, 14.288], [7.378, 0.452, 17.813], [4.578, 6.249, 15.137], [8.971, 6.231, 15.936], [8.954, 2.243, 17.469], [8.833, 0.656, 19.668], [4.312, 4.567, 13.539], [8.176, 2.008, 14.015], [1.556, 7.681, 14.111], [0.648, 2.577, 15.016], [6.403, 0.047, 15.697], [6.22, 2.404, 18.171], [5.894, 9.171, 18.136]]}, "structure_after_r2SCAN": {"cell_angstrom": [10.5, 10.5, 29.0], "elements": "O Si O Si O O O Si Si Si Si O O O O O O O Si O O O O O O O O Si Si O O O Si Si Si Si O O O O O Si O Si Si O O Si O O O Si Si Si O O Si O O O O O O O O O O Si Si O O Si O O O Hf Hf O O O O Hf Hf O O Hf O O O Hf Hf O Hf O O O O O O Hf Hf Hf O Hf Hf O O O O O O O O O Hf Hf Hf O O O O Hf Hf O O O Hf O O Hf O Hf Hf O Hf O O O O Hf O O O O Tm Tm O Tb O O O Tm Tb O Tm O O Tb O Tb O O O O", "tags": "00011100100010000111001100100010110000110000111000011111110011111011111012211122112222122111112111222211121111111112222122222211112121212212222211111111111111111111", "positions_angstrom": [[5.39, 8.342, 5.711], [2.246, 3.444, 5.795], [2.34, 6.485, 7.779], [3.091, 1.365, 12.068], [8.946, 5.456, 10.387], [6.138, 0.605, 11.754], [1.194, 2.421, 5.077], [0.856, 8.887, 6.293], [7.638, 5.775, 9.464], [4.861, 2.137, 6.41], [2.404, 6.354, 6.15], [0.125, 1.775, 7.402], [10.431, 9.981, 10.068], [1.341, 10.381, 5.856], [5.27, 7.155, 8.027], [6.27, 3.005, 6.421], [5.158, 4.375, 8.27], [3.802, 4.834, 10.541], [3.384, 1.099, 9.079], [6.505, 8.834, 12.904], [3.773, 2.955, 5.502], [7.704, 4.504, 8.305], [9.671, 0.251, 12.376], [1.188, 5.267, 11.069], [3.962, 6.274, 5.781], [1.108, 8.76, 7.891], [2.518, 7.366, 10.089], [6.443, 4.4, 7.274], [5.823, 9.786, 6.325], [7.312, 9.922, 5.736], [7.828, 9.696, 10.442], [1.628, 7.661, 5.555], [3.391, 5.672, 15.652], [6.508, 2.161, 11.28], [0.986, 2.712, 8.382], [5.941, 8.342, 8.882], [6.418, 5.698, 6.282], [5.719, 9.681, 7.953], [3.243, 10.096, 8.768], [1.697, 0.575, 11.87], [4.353, 1.982, 7.961], [0.433, 1.247, 5.899], [5.031, 0.62, 5.851], [8.786, 10.09, 6.289], [0.474, 10.054, 11.7], [5.54, 8.713, 10.404], [3.856, 0.698, 13.379], [1.553, 7.498, 8.792], [9.752, 8.802, 6.026], [9.444, 0.815, 5.437], [1.853, 4.984, 5.46], [2.712, 6.03, 10.982], [10.482, 5.26, 9.896], [6.48, 9.516, 11.47], [10.26, 2.85, 12.031], [3.904, 1.397, 10.681], [9.142, 1.787, 12.314], [7.886, 4.052, 15.968], [0.121, 3.906, 9.03], [8.699, 10.322, 7.904], [7.45, 7.392, 9.048], [6.318, 5.454, 10.388], [6.084, 3.043, 12.554], [0.186, 6.68, 9.134], [1.903, 1.878, 9.372], [2.088, 3.343, 7.394], [3.163, 6.406, 12.445], [8.992, 9.987, 9.438], [5.21, 4.381, 9.843], [5.837, 2.904, 10.052], [8.099, 1.981, 11.053], [5.295, 6.881, 6.425], [8.691, 7.351, 19.752], [7.796, 0.366, 23.544], [7.468, 9.116, 21.73], [4.871, 5.461, 19.463], [5.122, 2.118, 19.444], [8.557, 8.964, 17.844], [10.237, 0.371, 23.493], [4.94, 9.122, 21.534], [2.408, 5.158, 14.447], [2.124, 4.093, 18.299], [1.106, 3.866, 22.019], [2.545, 3.864, 23.546], [4.986, 7.37, 23.492], [8.942, 5.616, 23.119], [0.85, 3.972, 19.913], [7.796, 3.866, 23.548], [2.219, 2.116, 21.731], [10.108, 2.07, 19.238], [7.321, 7.39, 18.123], [3.083, 6.041, 18.883], [9.345, 2.791, 15.279], [6.188, 0.329, 19.847], [2.546, 0.365, 23.545], [0.894, 0.347, 19.852], [2.812, 2.885, 12.704], [1.357, 2.191, 17.986], [7.468, 2.117, 21.732], [3.691, 5.615, 23.12], [3.692, 9.114, 23.119], [6.356, 3.867, 22.02], [8.906, 3.768, 19.31], [9.909, 5.657, 19.434], [9.856, 9.147, 19.394], [2.218, 9.116, 21.731], [8.651, 5.798, 17.8], [5.844, 7.381, 19.816], [9.787, 4.534, 14.385], [0.77, 7.346, 19.817], [2.722, 0.235, 16.234], [6.092, 5.553, 17.906], [6.222, 3.891, 19.922], [10.645, 7.299, 15.007], [7.439, 3.965, 17.873], [1.105, 0.366, 22.02], [8.942, 2.116, 23.121], [10.237, 3.871, 23.49], [10.191, 2.123, 21.535], [7.427, 7.322, 15.995], [7.797, 7.366, 23.545], [1.106, 7.366, 22.017], [8.941, 9.116, 23.12], [2.546, 7.364, 23.543], [10.19, 9.125, 21.534], [10.19, 5.625, 21.534], [4.884, 9.276, 19.376], [4.697, 2.901, 14.823], [0.709, 9.114, 17.817], [1.835, 7.388, 17.984], [2.218, 5.614, 21.731], [2.112, 0.149, 18.067], [6.356, 7.366, 22.019], [0.72, 5.587, 17.775], [6.355, 0.365, 22.019], [3.757, 3.617, 19.344], [7.469, 5.615, 21.733], [10.237, 7.371, 23.49], [3.831, 0.658, 18.992], [3.691, 2.115, 23.121], [4.941, 2.122, 21.537], [4.986, 3.87, 23.492], [4.987, 0.367, 23.491], [4.94, 5.624, 21.536], [2.82, 1.919, 15.029], [0.957, 4.05, 13.191], [2.814, 7.128, 16.171], [5.963, 8.426, 15.067], [3.104, 8.806, 18.667], [0.834, 8.635, 12.285], [3.269, 4.435, 16.69], [5.924, 1.39, 14.049], [7.434, 0.333, 17.566], [4.79, 6.059, 14.906], [9.143, 6.085, 15.674], [9.11, 2.042, 17.23], [8.916, 0.488, 19.4], [4.5, 4.466, 13.29], [8.324, 1.909, 13.765], [1.816, 7.66, 13.961], [0.777, 2.484, 14.807], [6.552, -0.007, 15.512], [6.265, 2.284, 17.824], [5.883, 8.931, 17.695]]}, "notes_on_the_results": {"known_limit": "Where our DFT code holds a lanthanide's 4f shell in the core, it uses pslibrary's PAW files with an added f projector. That projector was set by agreement with VASP, so a repeat in VASP isn't wholly independent. "}, "run_times": ["melt and quench of 2 cells with the learned potential PET-MAD, 64 runs (164 atoms): 1,967 to 5,433 s each on 4 vCPUs (AMD EPYC, Intel Xeon).", "r²SCAN relaxation in our DFT code, 128 runs (164 atoms): 155 to 978 s each on 16 vCPUs (AMD EPYC, Intel Xeon).", "HSE06 single point in our DFT code, 4 runs (164 atoms): 608 to 1,750 s each on 16 vCPUs (AMD EPYC, Intel Xeon)."]}